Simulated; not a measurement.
{"formula": "BaSrCuSi", "space_group": "R3m", "property": "one free layer's structure and bands, and the energy to peel it off the crystal", "method": {"name": "r²SCAN+rVV10", "program": "dft", "known_error": "Layers with moments or a Hubbard U are all but untested against measurement, and in our tests of r²SCAN+rVV10 on others its exfoliation energies lay within the wide scatter of measurements for three crystals and 35% under the one measurement for a fourth, and of gapless layers only graphene has been compared, whose work function it put 0.3 eV too low."}, "notes": ["The layer is polar, so its work functions are for its lower face and then its upper one, by the heights in its structure.", "The layer's values leave out spin–orbit coupling.", "r²SCAN can give a metal moments that the real one lacks, so the layer's may be false, and so may the bands that it has with them.", "The layer was relaxed with about 14 Å of vacuum between its images, keeping its symmetry, and wasn't tested for distortions or unstable vibrations. Its cell is converged to about 0.3% by its stress, with any steps made between relaxations in fixed cells.", "The space group and the ground state are the bulk crystal's, as are the sizes of the errors in the later notes, though their warnings about the method hold for the layer too."], "caution": "Some of these results are doubtful; see the notes after them.", "structure": {"free_layer": {"layer_group_in_its_standard_setting": "p3m1", "cell": {"a": 4.318, "b": 4.318, "gamma": 120.0}, "columns": ["element", "x", "y", "height_Å"], "atoms": [["Ba", 0.0, 0.0, -2.047], ["Sr", 0.0, 0.0, 2.047], ["Cu", 0.3333, 0.6667, 0.125], ["Si", 0.6667, 0.3333, 0.082]], "relaxed_in": "r²SCAN+rVV10"}, "bulk_crystal": {"cell": {"a": 4.263, "c": 25.397}, "sites": [["Ba", "3a", 0, 0, 0], ["Sr", "3a", 0, 0, 0.1684], ["Cu", "3a", 0, 0, 0.422], ["Si", "3a", 0, 0, 0.7543]], "relaxed_in": "r²SCAN+rVV10", "starting_structure": "a calculated one from the Alexandria database"}}, "values": {"exfoliation_energy_meV_per_Å2": 46.3, "exfoliation_energy_meV_per_atom": 182, "layer_band_gap_eV": 0.0, "layer_states_at_fermi_level_per_eV_per_atom": 0.83, "layer_work_function_eV": [3.01, 3.1], "layer_step_in_vacuum_level_eV": 0.09, "layer_magnetic_order": "ferromagnetic", "layer_net_moment_μB_per_formula_unit": 0.97, "layer_thickness_between_outermost_nuclei_Å": 4.09, "layer_strain_when_freed_percent": 1.3, "layer_spacing_in_the_crystal_Å": 8.47, "shortest_contact_between_layers_Å": 4.86}, "ground_state": {"method": "r²SCAN+rVV10", "program": "dft", "energy_above_hull_meV_per_atom": 45, "magnetic_order": "none"}, "notes_on_the_results": {"notes": ["Those differ slightly, which adds to the error of any difference between the runs, and can by itself fail a check.", "Unlike the crystal, the free layer has moments, from a start with parallel spins, which alone was tried.", "The shortest contact between the crystal's layers is Ba–Sr, which may be partly a chemical bond, unlike those in the van der Waals crystals of our tests."]}, "run_times": {"this_property": ["r²SCAN+rVV10 single point, 3 runs (4 atoms, 1,352 k-points): 48 to 53 s each on 4 vCPUs (AMD EPYC), summing to 2.6 min.", "r²SCAN+rVV10 single point (4 atoms, 1,352 k-points): 29 s on 16 vCPUs (AMD EPYC).", "r²SCAN+rVV10 single point, 4 runs (4 atoms, 169 k-points, cell with vacuum): from 24 s to 5.1 min (spin-polarised) on 4 vCPUs (AMD EPYC), summing to 8.3 min.", "r²SCAN+rVV10 relaxation in a fixed cell, 3 runs (4 atoms, 169 k-points, spin-polarised, cell with vacuum): from 64 s (4 steps) to 77 s (5 steps) on 16 vCPUs (AMD EPYC), summing to 3.5 min.", "r²SCAN+rVV10 single point with band energies (4 atoms, 169 k-points, bands at 111 k-points, spin-polarised, cell with vacuum): 46 s on 16 vCPUs (AMD EPYC).", "Together these used 2.0 vCPU-hours."]}}